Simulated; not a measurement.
{"formula": "C14H15ClN4O", "space_group": "P-1", "property": "orbital make-up of the electronic states", "method": {"name": "r²SCAN+rVV10, with Löwdin's projections of the states", "program": "our DFT code", "known_error": "In our tests on 61 crystals, our DFT code and VASP agreed within 0.05 eV on a centre and 1 point on a share nine times in ten, but another choice of orbitals often changes a share by 10 to 60% of itself, and typically moves a centre by 0.1 eV, or by 0.3 for an early metal's d and 0.7 for a metal's p."}, "notes": ["Our DFT code projects the states on free atoms' orbitals, made orthogonal by Löwdin's method, and our own script averages over energy, so counts and shares are approximate.", "A shell's centre is the mean energy of the middle 80% of its filled states, over all its element's atoms, and its marks are the means around their 10% and 90% points. Its count includes its share of the bonds, so a formally empty shell has one too.", "What a shell has below the lowest energy that is counted, as in the 2s bands of N, O and F, is left out, so its count can be short.", "Energies are from the valence-band top, and states are counted down to −12 eV. A shell may have gaps between its marks, so its centre is a mean and needn't be a level. Weight in a distant band can pull a mark far out, and the centre too.", "The shares of the highest filled and the lowest empty state are means over any states that are degenerate with them. Those within 0.3 eV can differ, since a flatter band nearby can outweigh that state.", "The rest of the states lies in shells that aren't named, such as most elements' outer s, or in no orbital, as between the atoms.", "The remaining notes are on the crystal's structure and ground state.", "In a crystal of molecules, the gap in r²SCAN+rVV10 was typically 35 to 45% narrower than by G₀W₀ in our tests."], "values": {"filled_shells": {"C 2p": {"electrons_per_atom": 2.7, "centre_eV": -4.87, "lower_mark_eV": -9.2, "upper_mark_eV": -1.1}, "H 1s": {"electrons_per_atom": 0.7, "centre_eV": -5.44, "lower_mark_eV": -9.9, "upper_mark_eV": -2.4}, "O 2p": {"electrons_per_atom": 4.6, "centre_eV": -3.25, "lower_mark_eV": -6.7, "upper_mark_eV": -0.3}, "N 2p": {"electrons_per_atom": 3.7, "centre_eV": -4.26, "lower_mark_eV": -9.7, "upper_mark_eV": -0.3}, "Cl 3p": {"electrons_per_atom": 5.1, "centre_eV": -3.26, "lower_mark_eV": -6.6, "upper_mark_eV": -1.7}}, "shares_within_0.3_eV_of_the_valence_band_top_percent": {"N 2p": 51, "C 2p": 31, "O 2p": 9, "H 1s": 4, "Cl 3p": 1, "the rest": 2}, "shares_within_0.3_eV_of_the_conduction_band_bottom_percent": {"C 2p": 64, "O 2p": 16, "N 2p": 13, "Cl 3p": 2, "H 1s": 1, "the rest": 5}, "shares_of_the_highest_filled_state_percent": {"N 2p": 62, "C 2p": 27, "H 1s": 5, "O 2p": 4, "the rest": 2}, "shares_of_the_lowest_empty_state_percent": {"C 2p": 64, "O 2p": 17, "N 2p": 12, "Cl 3p": 1, "the rest": 5}}, "structure": {"cell": {"a": 7.901, "b": 7.913, "c": 11.172, "alpha": 91.69, "beta": 107, "gamma": 91.54}, "sites": [["C", "2i", 0.0338, 0.231, 0.3392], ["C", "2i", 0.0408, 0.6087, 0.6434], ["C", "2i", 0.0516, 0.9342, 0.6652], ["C", "2i", 0.1767, 0.8842, 0.0814], ["C", "2i", 0.1737, 0.7159, 0.1138], ["C", "2i", 0.217, 0.2229, 0.3567], ["C", "2i", 0.2192, 0.9487, 0.4074], ["C", "2i", 0.23, 0.9284, 0.9781], ["C", "2i", 0.2255, 0.592, 0.0423], ["C", "2i", 0.2829, 0.8049, 0.9062], ["C", "2i", 0.2804, 0.6368, 0.9397], ["C", "2i", 0.3085, 0.1206, 0.6844], ["C", "2i", 0.3377, 0.2537, 0.7893], ["C", "2i", 0.3464, 0.8508, 0.7959], ["H", "2i", 0.0387, 0.5036, 0.3465], ["H", "2i", 0.1356, 0.9817, 0.1361], ["H", "2i", 0.1317, 0.6824, 0.1944], ["H", "2i", 0.2112, 0.286, 0.8034], ["H", "2i", 0.2285, 0.0597, 0.9526], ["H", "2i", 0.2217, 0.1688, 0.5989], ["H", "2i", 0.2228, 0.4604, 0.0662], ["H", "2i", 0.2567, 0.7297, 0.4979], ["H", "2i", 0.3221, 0.5407, 0.8846], ["H", "2i", 0.3693, 0.7364, 0.7468], ["H", "2i", 0.3974, 0.3672, 0.7629], ["H", "2i", 0.4269, 0.2123, 0.877], ["H", "2i", 0.4345, 0.089, 0.6689], ["H", "2i", 0.4475, 0.8476, 0.5055], ["H", "2i", 0.4729, 0.922, 0.8295], ["O", "2i", 0.1762, 0.589, 0.6122], ["N", "2i", 0.0439, 0.93, 0.3742], ["N", "2i", 0.2282, 0.9611, 0.709], ["N", "2i", 0.3109, 0.0889, 0.3873], ["N", "2i", 0.317, 0.8205, 0.4604], ["Cl", "2i", 0.3409, 0.4047, 0.3461]], "relaxed_in": "r²SCAN+rVV10", "starting_structure": "a measured one from the Crystallography Open Database"}, "ground_state": {"method": "r²SCAN+rVV10", "program": "our DFT code", "energy_above_hull_meV_per_atom": 226, "magnetic_order": "none"}, "run_times": {"this_property": ["Our DFT code, r²SCAN+rVV10 single point with density of states (70 atoms, 48 k-points, 336-point k-mesh for the density of states): 2.6 min on 16 vCPUs (AMD EPYC)."]}}